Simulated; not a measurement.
{"formula": "Pr4N2Se3", "space_group": "C2/c", "property": "relaxed structure and formation energy", "method": {"name": "r²SCAN", "program": "our DFT code", "known_error": "On compounds of trivalent lanthanides with 4f in the core in our tests, it missed measured volumes by 1.5% and five formation enthalpies by 0.1 eV per atom on average. Its competing phases and elements may have used any of our builds. Put on one zero, their energies agreed within 0.13 meV per atom in nine of ten, but about one magnetic run in fifty ended in another state."}, "notes": ["A learned potential took the relaxation's first steps, and DFT finished it. No distortion of lower symmetry was looked for, except any that an order of spins or orbitals brings, so the crystal may be unstable against one.", "The hull is built from a list of measured and predicted phases of these elements, in the same method. Most of those were relaxed by a learned potential and then loosely by DFT, which in a few left the potential's cell as it was.", "A label such as Pr1 counts that element's sites, in the structure's order.", "The formation energy is relative to double hcp Pr, N₂ molecules and trigonal Se.", "Pr is calculated as trivalent, with its 4f electrons held in the core, so their moment and levels are left out. Its PAW file is pslibrary's, regenerated with an added f projector that was set by agreement with VASP.", "Holding 4f in the core leaves false steps in formation energy from one lanthanide to the next. The energy above the hull mostly cancels these steps. A frozen 4f shell overstates the lanthanides' contraction. In our r²SCAN tests against measured cells, insulators' volumes were typically 2% too large with Pr or Nd and 1 to 2% too small with Dy to Tm, against 0.5% too large with Y, La or Lu.", "The gap in r²SCAN is typically 20 to 30% too narrow, by our tests."], "values": {"formation_energy_eV_per_atom": -1.977, "energy_above_hull_meV_per_atom": 0, "band_gap_eV": 1.66, "gap_is_direct": false, "least_direct_gap_eV": 1.68, "density_g_per_cm3": 6.16, "volume_Å3_per_atom": 24.81, "magnetic_order_without_4f_moments": "none", "dimensions_of_bonding": 3, "is_polar": false, "nearest_neighbours_Å": {"Pr–N": 2.34, "Pr–Se": 3.04}, "neighbours": {"Pr1": "2 N at 2.34 and 2.37 Å (81° apart) and 5 Se at 3.16 to 3.35 Å", "Pr2": "2 N at 2.36 and 2.40 Å (122° apart) and 4 Se (2 at 3.04, 1 at 3.06 and 1 at 3.07 Å) [distorted PrN₂Se₄ trigonal prism]", "N": "4 Pr at 2.34 to 2.40 Å", "Se1": "6 Pr (2 at 3.04, 2 at 3.07 and 2 at 3.16 Å)", "Se2": "6 Pr at 3.04 to 3.35 Å"}, "shortest_distances_of_other_pairs_Å": {"Pr–Pr": 3.58}, "lowest_mixture_of_other_formulas": [{"formula": "Pr3NSe3", "space_group": "Pnma", "share_of_atoms": 0.778, "formation_energy_eV_per_atom": -2.07, "structure_is_from": "the Materials Project"}, {"formula": "PrN", "space_group": "Fm-3m", "share_of_atoms": 0.222, "formation_energy_eV_per_atom": -1.501, "structure_is_from": "the Materials Project"}], "energy_above_that_mixture_meV_per_atom": -33}, "measured": ["Measured at an unlisted temperature: a = 13.118 Å, b = 10.170 Å, c = 6.504 Å and β = 90.11° (Lissner and Schleid, Zeitschrift für anorganische und allgemeine Chemie 631, 427, 2005; COD 1534618). The relaxed volume is 3.0% larger. In the measured cell, the relaxed fractional coordinates put every atom within 0.03 Å of its measured place.", "Measured: volume 24.10 Å³/atom (diffraction)."], "structure": {"cell": {"a": 13.255, "b": 10.307, "c": 6.539, "beta": 89.8}, "sites": [["Pr", "8f", 0.126, 0.1833, 0.0297], ["Pr", "8f", 0.1647, 0.4204, 0.5717], ["N", "8f", 0.2056, 0.3761, 0.9149], ["Se", "4e", 0, 0.4034, 0.25], ["Se", "8f", 0.1157, 0.1313, 0.5348]], "relaxed_in": "r²SCAN", "before_relaxation": {"source": "a measured one from the Crystallography Open Database", "space_group": "C2/c", "cell": {"a": 13.118, "b": 10.17, "c": 6.504, "beta": 90.11}, "sites": [["Pr", "8f", 0.1249, 0.1818, 0.03], ["Pr", "8f", 0.1647, 0.4219, 0.5731], ["N", "8f", 0.2048, 0.3757, 0.9144], ["Se", "4e", 0, 0.4034, 0.25], ["Se", "8f", 0.1154, 0.1307, 0.5365]]}}, "notes_on_the_results": {"notes": ["Through its 2 N and 5 Se, Pr1 shares a face with 1 Pr, edges with 11 Pr, and corners with 6 Pr. Through its 2 N and 4 Se, Pr2 shares edges with 10 Pr, and corners with 6 Pr (Pr–Se–Pr 102 to 173°).", "Another structure of this formula, one built by analogy with a form of Tb₄N₂Se₃, in space group C2/m, lies 1 meV per atom below the crystal, which counts as a tie, and its volume is about 6% larger.", "The relaxed crystal is itself among the listed phases, one from the Materials Project, and the Materials Project or the COD lists a sample in its space group.", "No moments survive from a start with parallel spins.", "The band gap is indirect, from a point near k = (0, 0.61, 0) to a point near k = (0, 0.44, 0). At their nearest, the two edges' k-points lie 0.10 Å⁻¹ apart. The least direct gap lies at a point near k = (0, 0.52, 0). Here k is in the reciprocal axes of the conventional cell."]}, "run_times": {"relaxation_and_ground_state": ["The learned potential PET-OMat, first guess at the structure, which DFT may not use (18 atoms): 6 s on 4 vCPUs (AMD EPYC).", "Our DFT code, r²SCAN single point (18 atoms, 24 k-points, spin-polarised): 24 s on 4 vCPUs (AMD EPYC).", "Our DFT code, r²SCAN single point (18 atoms, 90 k-points): 10 s on 16 vCPUs (AMD EPYC).", "Our DFT code, r²SCAN relaxation (18 atoms, 24 k-points, 5 steps): 13 s on 16 vCPUs (AMD EPYC).", "Our DFT code, r²SCAN single point with band energies, 2 runs (18 atoms, 24 k-points): 12 s (bands at 42 k-points) and 18 s (bands at 66 k-points) on 16 vCPUs (AMD EPYC).", "Our DFT code, r²SCAN single point with band energies (18 atoms, 24 k-points, bands at 18 k-points): 21 s on 4 vCPUs (AMD EPYC).", "Together these used 18 vCPU-minutes."]}}